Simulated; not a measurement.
{"formula": "MgB7", "space_group": "Imma", "property": "spin–orbit splittings at the band edges", "method": {"name": "r²SCAN with spin–orbit coupling", "program": "dft", "known_error": "In our tests on 11 semiconductors with no atom heavier than tellurium, r²SCAN's split-off energies were typically 5% under the measured ones (in Carrier and Wei, arXiv:cond-mat/0403409), while its gaps are usually too narrow, and its spin splittings have had only one test against measurement (Sakano et al., arXiv:1205.3005)."}, "notes": ["The bands, and so the gap, were made self-consistent with spin–orbit coupling, with no atom moved.", "The crystal has an inversion, which with time reversal keeps every level twofold, so no band's spins are split.", "Coordinates of k are in the reciprocal axes of the conventional cell.", "The remaining notes are on the crystal's structure and ground state.", "The gap in r²SCAN is typically 20 to 30% too narrow, by our tests."], "structure": {"cell": {"a": 5.957, "b": 10.436, "c": 8.1}, "sites": [["Mg", "4c", 0.25, 0.25, 0.25], ["Mg", "4e", 0, 0.25, 0.6348], ["B", "8h", 0, 0.0825, 0.1761], ["B", "8h", 0, 0.1411, 0.3843], ["B", "8h", 0, 0.1662, 0.9755], ["B", "16j", 0.1557, 0.0637, 0.8368], ["B", "16j", 0.2468, 0.078, 0.0447]], "relaxed_in": "r²SCAN", "starting_structure": "a measured one from the Crystallography Open Database"}, "values": {"r²SCAN_gap_without_the_coupling_eV": 1.69, "r²SCAN_gap_with_the_coupling_eV": 1.69, "valence_top_at": "near k = (0.15, 1, 0.01)", "conduction_bottom_at": "near k = (0.27, 0, 0.16)", "valence_spin_splitting_meV": 0, "valence_spin_splitting_coefficient_α_eV_Å": 0, "conduction_spin_splitting_meV": 0, "conduction_spin_splitting_coefficient_α_eV_Å": 0}, "measured": ["Measured: band gap 1.9 eV (single crystal, UV-vis spectroscopy)."], "ground_state": {"method": "r²SCAN", "program": "dft", "energy_above_hull_meV_per_atom": 0, "magnetic_order": "none"}, "notes_on_the_results": {"notes": ["Without the coupling, neither edge is a threefold level that lies clear of the other bands, so no split-off energy is given."]}, "run_times": {"this_property": ["r²SCAN+SOC single point with band energies (32 atoms, 45 k-points, with a search for the band edges): 5.3 min on 16 vCPUs (AMD EPYC)."]}}